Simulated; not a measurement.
{"formula": "ErCuW2O8", "space_group": "P-1", "property": "large polarons", "method": {"name": "r²SCAN, by Fröhlich's model and Feynman's solution of it, from the band masses, the Born charges and the vibrations at Γ", "program": "our DFT code", "known_error": "In our tests on six simple semiconductors and halides, the electrons' coupling lay within 20% of the value that follows from measurements in five (listed by Devreese, arXiv:cond-mat/0004497) and was half of it in CuCl (whose measured phonon we took from memory), and holes, edges of d or f bands and compounds of Pb, Bi or Po weren't tested; none of those tests used our PAW files with 4f in the core."}, "notes": ["Spin–orbit coupling is left out. Where an edge is made of the levels of W, other than s levels, it can change that carrier's mass severalfold, and the other values change with the mass.", "With 4f held in the core, the band edges are those of the other electrons, and the real crystal may have a 4f level between them.", "Masses are in electron masses, at the polar phonons' energy from each band edge, and α is the Fröhlich coupling. The model leaves out short-range forces, which can trap a carrier whatever its α.", "Here k is in the reciprocal vectors of the cell that is given.", "The remaining notes are on the crystal's structure and ground state.", "Er is calculated as trivalent, with its 4f electrons held in the core, so their moment and levels are left out. Its PAW file is pslibrary's, regenerated with an added f projector that was set by agreement with VASP.", "r²SCAN binds monovalent Cu in oxides too weakly against divalent Cu and the metal, by about 0.1 eV for each Cu atom in our test against measurement. So it makes Cu₂O unstable against CuO and Cu, though the real one is stable.", "r²SCAN puts Cu's and Ag's filled d levels too high, so such a compound's gap is typically 0.8 to 1.5 eV too narrow, and can close.", "The ground state's values with spin–orbit coupling are our DFT code's without it, plus the changes that VASP finds in r²SCAN, since our DFT code can't add it with our PAW files that hold 4f electrons in the core."], "caution": "Some of these results are doubtful; see the notes after them.", "values": {"electron_frohlich_coupling": 3.46, "electron_polaron_binding_meV": 172, "electron_polaron_mass_m_e": 4.0, "hole_frohlich_coupling": 4.46, "hole_polaron_binding_meV": 226, "hole_polaron_mass_m_e": 10, "mean_longitudinal_polar_phonon_meV": 48}, "structure": {"cell": {"a": 5, "b": 5.997, "c": 5.982, "alpha": 109.71, "beta": 91.67, "gamma": 113.66}, "sites": [["Er", "1a", 0, 0, 0], ["Cu", "1f", 0.5, 0, 0.5], ["W", "2i", 0.2437, 0.4808, 0.6731], ["O", "2i", 0.0054, 0.2538, 0.7901], ["O", "2i", 0.0334, 0.6953, 0.6705], ["O", "2i", 0.4554, 0.2955, 0.525], ["O", "2i", 0.4869, 0.2628, 0.0689]], "relaxed_in": "r²SCAN", "starting_structure": "a calculated one from the Materials Project"}, "ground_state": {"method": "r²SCAN", "program": "our DFT code", "energy_above_hull_meV_per_atom": 23, "magnetic_order_without_4f_moments": "none"}, "notes_on_the_results": {"notes": ["ε∞ is 5.15 and ε₀ is 17.9, and 1/ε∞ − 1/ε₀, as a mean over directions, is 0.138. The longitudinal polar modes that screen most lie between 12 and 112 meV. One mean stands for them only roughly.", "Electrons, at a point near k = (0.17, −0.5, 0.52): the conductivity mass is 1.7, and α uses ⟨√m⟩² = 1.8. Summed over the polar modes, α is 3.46, and with a mean phonon of 47 meV the length √(ħ/2mω) is 6.6 Å. The polaron is bound by 172 meV, and its mass is 4.0. By direction and band, the masses run from about 1.1 to 4.8 or more, so one mass stands for them only roughly.", "Holes, at the zone-boundary point k = (0.5, −0.5, 0): the conductivity mass is 3.3, and α uses ⟨√m⟩² = 3.0. Summed over the polar modes, α is 4.46, and with a mean phonon of 48 meV the length √(ħ/2mω) is 5.2 Å. The polaron is bound by 226 meV, and its mass is 10. By direction and band, the masses run from about 1.8 to 5.7 or more, so one mass stands for them only roughly. So heavy a carrier, with so short a length, may really be a small polaron, which this model doesn't describe.", "Each band within 0.12 eV of an edge is calculated out to 0.4 Å⁻¹ from it, and interpolated smoothly between the calculated directions. The conductivity mass is from the carriers' mean squared speed in those bands, by Boltzmann's weights. Their kT is set to two fifths of the phonons' energy, so that a parabolic band's current would be carried at that energy.", "For the coupling and the range of masses, a band is taken as a parabola in each direction, which understates α and the polaron's mass where it flattens further out. Where it doesn't reach the phonons' energy, the parabola is fitted where it comes nearest to that, and is rough. In the coupling, a split-off band counts by its Boltzmann factor at 300 K, or is left out if it's over 0.04 eV away and flat in some direction. A polaron's mass is the conductivity mass times the factor that Feynman's whole solution gives for the ellipsoid that best fits its band.", "With so narrow a calculated gap, ε∞ and a light band's mass can be far off, and the polarons' values with them.", "The remaining notes are on the crystal's structure and ground state.", "Another structure of this formula, one from the Materials Project in space group P2/c, lies 9 meV per atom below the crystal."]}, "run_times": {"this_property": ["Our DFT code, r²SCAN DFPT Γ-point phonons, permittivity and Born charges with their ground state (12 atoms, 175 k-points, 288-point k-mesh for the field's response in a reduced basis, 640-point k-mesh for the sum of the electric susceptibility): 12 min on 16 vCPUs (AMD EPYC).", "Our DFT code, r²SCAN single point with band energies, 2 runs (12 atoms, 64 k-points): 13 s (bands at 189 k-points) and 15 s (bands at 393 k-points) on 16 vCPUs (Intel Xeon).", "Our DFT code, r²SCAN single point with band energies (12 atoms, 64 k-points, bands at 1 k-point): 10 s on 4 vCPUs (Intel Xeon).", "Together these used 3.3 vCPU-hours."]}}